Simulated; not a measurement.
{"formula": "Rb3HBrCl", "space_group": "P2_1/m", "property": "orbital make-up of the electronic states", "method": {"name": "r²SCAN+rVV10, with Löwdin's projections of the states", "program": "our DFT code", "known_error": "In our tests on 61 crystals, our DFT code and VASP agreed within 0.05 eV on a centre and 1 point on a share nine times in ten, but another choice of orbitals often changes a share by 10 to 60% of itself, and typically moves a centre by 0.1 eV, or by 0.3 for an early metal's d and 0.7 for a metal's p."}, "notes": ["Our DFT code projects the states on free atoms' orbitals, made orthogonal by Löwdin's method, and our own script averages over energy, so counts and shares are approximate.", "A shell's centre is the mean energy of the middle 80% of its filled states, over all its element's atoms, and its marks are the means around their 10% and 90% points. Its count includes its share of the bonds, so a formally empty shell has one too.", "Energies are from the valence-band top, and states are counted down to −12 eV, or −17 for Rb 4p, Br 4p and Cl 3p. A shell may have gaps between its marks, so its centre is a mean and needn't be a level. Weight in a distant band can pull a mark far out, and the centre too.", "The shares of the highest filled and the lowest empty state are means over any states that are degenerate with them. Those within 0.3 eV can differ, since a flatter band nearby can outweigh that state.", "These states are calculated without spin–orbit coupling, which would split Br 4p and Rb 4p.", "The remaining notes are on the crystal's structure and ground state.", "The gap in r²SCAN+rVV10 is typically 20 to 30% too narrow, by our tests."], "caution": "Some of these results are doubtful; see the notes after them.", "structure": {"cell": {"a": 7.871, "b": 4.536, "c": 11.692, "beta": 101.97}, "sites": [["Rb", "2e", 0.0436, 0.25, 0.1717], ["Rb", "2e", 0.223, 0.25, 0.5161], ["Rb", "2e", 0.5622, 0.25, 0.1746], ["H", "2e", 0.8699, 0.25, 0.3609], ["Br", "2e", 0.6508, 0.25, 0.683], ["Cl", "2e", 0.2366, 0.25, 0.9496]], "relaxed_in": "r²SCAN+rVV10", "starting_structure": "a calculated one from the Alexandria database"}, "values": {"filled_shells": {"Rb 4p": {"electrons_per_atom": 6.0, "centre_eV": -10.51, "lower_mark_eV": -10.7, "upper_mark_eV": -10.3}, "H 1s": {"electrons_per_atom": 1.6, "centre_eV": -0.14, "lower_mark_eV": -0.4, "upper_mark_eV": 0.0}, "Br 4p": {"electrons_per_atom": 5.8, "centre_eV": -2.33, "lower_mark_eV": -2.7, "upper_mark_eV": -2.2}, "Cl 3p": {"electrons_per_atom": 5.8, "centre_eV": -2.7, "lower_mark_eV": -2.9, "upper_mark_eV": -2.5}}, "shares_within_0.3_eV_of_the_valence_band_top_percent": {"H 1s": 83, "Br 4p": 1, "Cl 3p": 1, "the rest": 16}, "shares_within_0.3_eV_of_the_conduction_band_bottom_percent": {"H 1s": 5, "Cl 3p": 1, "Br 4p": 1, "the rest": 92}, "shares_of_the_highest_filled_state_percent": {"H 1s": 87, "Cl 3p": 1, "the rest": 11}, "shares_of_the_lowest_empty_state_percent": {"H 1s": 6, "Br 4p": 1, "Cl 3p": 1, "the rest": 92}}, "ground_state": {"method": "r²SCAN+rVV10", "program": "our DFT code", "energy_above_hull_meV_per_atom": 23, "magnetic_order": "none"}, "notes_on_the_results": {"notes": ["The highest energy at which Rb 4p holds most of the states is −10.18 eV, and the next band begins 7.15 eV above that.", "The rest of the states lies in shells that aren't named, such as most elements' outer s, or in no orbital, as between the atoms. At the conduction-band bottom it is so large that the named shells are a poor description. Most metals' empty p shells aren't projected on, so their neighbours' counts and shares take in part of that weight."]}, "run_times": {"this_property": ["Our DFT code, r²SCAN+rVV10 single point with density of states (12 atoms, 72 k-points, 480-point k-mesh for the density of states): 68 s on 16 vCPUs (Intel Xeon)."]}}